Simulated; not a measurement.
{"formula": "Sr4Ru4O11", "space_group": "P1", "property": "lattice thermal conductivity", "of": {"temperature_K": 300}, "method": {"name": "the phonons' Boltzmann equation with three-phonon, four-phonon and isotope scattering but none by electrons or spins, and wave-like tunnelling between branches, on forces from r²SCAN", "program": "The DFT code, phono3py 4.13 and FourPhonon 1.3, with our own scripts for the force constants", "known_error": "In our test on six metals, against the lattice's part in published calculations that have the electrons' scattering, three came within 15% and three were about 2 to 4 times too high, and four carbides and nitrides that we checked for their high values were 4 to 9 times too high."}, "notes": ["The crystal is taken as perfectly ordered, and any mixing of its elements on one kind of site, as in a solid solution, would usually lower the conductivity, and greatly if their masses differ widely.", "The conductivity is a mean over directions, for the perfect lattice as it is at 0 K, whether or not that survives to this temperature.", "The force constants were fitted to the forces in 296 randomly displaced supercells, without the long-range forces of Born charges, which need a gap.", "The forces are those of the ferromagnetic state that was calculated, at 0 K. Heat that the spins carry is left out, and so is their scattering of phonons. That scattering would lower the lattice's part, above all where the spins are disordered.", "In r²SCAN the crystal has no gap, or one of under 0.1 eV. Heat that electrons carry, which is most of a good metal's, is left out, and so is their scattering of phonons. In our test, InAs, InSb and black phosphorus, whose calculated gaps are under 0.1 eV, came within 13% of their measured conductivities. Cu, TiC and θ-TaN came within 15% of the lattice's part in published calculations that have that scattering, but W was 4 times as high. Al was about 2 to 3.5 times as high as published even without it. TiN, HfN, TaC and NbC, which were checked for their high values, were 4 to 9 times as high as published lattice parts.", "The strongest bonds set the cubic forces' share, which says little of a loosely held atom.", "The carriers' medians are weighted by the heat that each mode carries, and that of the free path needn't be the product of the other two. These medians follow whichever modes still carry the heat, so more scattering can raise them.", "Branches are counted from the lowest at each wavevector.", "The phonons' mesh has 405 wavevectors, and a listed mode's share of the heat is that of all its equivalent wavevectors together. The modes nearest Γ also stand for the longer waves that the mesh misses, so their shares, and those of the lowest frequencies, depend on the mesh.", "Tunnelling between branches is in the conductivity, and is left out of the shares of the heat and of the medians.", "An element's sites are numbered in the order in which the structure lists them.", "The heat capacity and the diffusivity too are the vibrations' alone.", "The supercells' electrons are smeared by 0.2 eV, which weakens any anomaly that comes from the Fermi surface.", "Wavevectors q are in the reciprocal axes of the conventional cell.", "The remaining notes are on the crystal's structure and ground state.", "Without a U, r²SCAN can turn an insulating oxide or halide with moments into a metal.", "r²SCAN can give a metal moments that are too large, or that the real one lacks, and can choose the wrong order."], "caution": "Some of these results are doubtful; see the notes after them.", "values": {"conductivity_W_per_m_K": 1.7, "conductivity_by_axis_W_per_m_K": {"a": 1.7, "b": 1.8, "c": 1.6}, "principal_conductivities_W_per_m_K": [1.6, 1.7, 1.9], "isotopically_pure_conductivity_W_per_m_K": 1.7, "conductivity_in_100_nm_grains_W_per_m_K": 1.6, "conductivity_by_axis_within_one_100_nm_grain_W_per_m_K": {"a": 1.6, "b": 1.7, "c": 1.6}, "frequency_below_which_heat_is_carried_in_100_nm_grains_cm-1": {"50%": 89, "90%": 555}, "percent_of_heat_by_the_lowest_three_branches_in_100_nm_grains": 46, "lattice_thermal_diffusivity_mm2_per_s": 0.64, "isochoric_heat_capacity_MJ_per_m3_K": 2.69, "heat_carriers": {"median_free_path_nm": 2.4, "median_speed_km_per_s": 2.5, "median_lifetime_ps": 1.4, "percent_of_heat_capacity_that_carries_half_the_heat": 2.5}, "frequency_below_which_heat_is_carried_cm-1": {"50%": 76, "90%": 548}, "percent_of_heat_by_frequency_cm-1": {"0 to 100": 57, "100 to 200": 18, "200 to 300": 7, "300 to 400": 3, "400 to 500": 3, "500 to 600": 9, "over 600": 3}, "percent_of_heat_by_branch": {"1": 14, "2": 32, "3": 5, "4": 3, "5": 2, "6": 1, "7 to 57": 43}, "modes_that_carry_the_most_heat": [{"branch": 2, "at": "q = (0, 1/9, 0)", "equivalent_wavevectors": 2, "frequency_cm-1": 22, "speed_km_per_s": 3.2, "lifetime_ps": 24, "percent_of_heat": 3.0}, {"branch": 2, "at": "q = (1/9, 0, 0)", "equivalent_wavevectors": 2, "frequency_cm-1": 22, "speed_km_per_s": 3.3, "lifetime_ps": 21, "percent_of_heat": 2.8}, {"branch": 2, "at": "q = (1/9, 1/9, 0)", "equivalent_wavevectors": 2, "frequency_cm-1": 32, "speed_km_per_s": 3.3, "lifetime_ps": 20, "percent_of_heat": 2.3}, {"branch": 2, "at": "q = (0, 1/9, −1/5)", "equivalent_wavevectors": 2, "frequency_cm-1": 40, "speed_km_per_s": 3.7, "lifetime_ps": 10, "percent_of_heat": 1.9}, {"branch": 2, "at": "q = (1/9, 0, 1/5)", "equivalent_wavevectors": 2, "frequency_cm-1": 39, "speed_km_per_s": 3.6, "lifetime_ps": 10, "percent_of_heat": 1.8}, {"branch": 2, "at": "q = (1/9, −1/9, 0)", "equivalent_wavevectors": 2, "frequency_cm-1": 25, "speed_km_per_s": 2.9, "lifetime_ps": 12, "percent_of_heat": 1.1}, {"branch": 2, "at": "q = (0, 0, 1/5)", "equivalent_wavevectors": 2, "frequency_cm-1": 26, "speed_km_per_s": 3.2, "lifetime_ps": 6.4, "percent_of_heat": 1.1}, {"branch": 2, "at": "q = (1/9, −1/9, 1/5)", "equivalent_wavevectors": 2, "frequency_cm-1": 39, "speed_km_per_s": 2.9, "lifetime_ps": 11, "percent_of_heat": 1.0}], "heat_capacity_weighted_anharmonic_linewidth_percent_of_frequency": 5.4, "cubic_forces_at_classical_thermal_displacements_percent_of_harmonic": 19, "four_phonon_percent_of_heat_carrying_phonons_scattering": 14, "tunnelling_percent_of_conductivity": 35}, "structure": {"cell": {"a": 5.564, "b": 5.57, "c": 7.833, "alpha": 90.31, "beta": 89.63, "gamma": 90.47}, "sites": [["Sr", "1a", 0, 0, 0], ["Sr", "1a", 0.0138, -0.0119, 0.498], ["Sr", "1a", 0.4761, 0.4753, 1.0025], ["Sr", "1a", 0.4897, 0.4635, 0.4961], ["Ru", "1a", -0.0152, 0.4887, 0.749], ["Ru", "1a", -0.0143, 0.4842, 0.249], ["Ru", "1a", 0.4969, 0.973, 0.2493], ["Ru", "1a", 0.5064, 0.9667, 0.7492], ["O", "1a", -0.0589, 0.456, 0.9945], ["O", "1a", 0.2116, 0.7582, 0.2155], ["O", "1a", 0.24, 0.736, 0.7885], ["O", "1a", 0.2686, 0.2562, 0.2507], ["O", "1a", 0.2418, 0.2404, 0.7477], ["O", "1a", 0.4692, 0.9271, 0.5036], ["O", "1a", 0.542, 0.0052, 0.9952], ["O", "1a", 0.7027, 0.69, 0.2473], ["O", "1a", 0.7473, 0.2226, 0.7098], ["O", "1a", 0.7705, 0.1983, 0.2827], ["O", "1a", 1.0118, 0.5334, 0.5034]], "relaxed_in": "r²SCAN", "starting_structure": "a calculated one from the Open Quantum Materials Database"}, "ground_state": {"method": "r²SCAN", "program": "dft", "energy_above_hull_meV_per_atom": 98, "magnetic_order": "ferromagnetic"}, "notes_on_the_results": {"notes": ["The direction of the lowest principal value lies 41° from c.", "The conductivity would be 13% higher without four-phonon scattering, and 1% lower in the relaxation-time approximation.", "Our own correction for the longest sound waves, which phono3py's mesh samples poorly, gives 6% of the conductivity.", "The grains' walls are taken to scatter every phonon. The conductivity in grains includes 0.61 W/(m K) of tunnelling, which was calculated again with the walls' scattering added to the modes' widths. The values by axis within one grain include tunnelling.", "Tunnelling isn't calculated again for the mean values without four-phonon scattering and with one isotope of each element, but is held at 0.61 W/(m K).", "By the fitted force constants, the lowest optical mode at Γ is 51 cm⁻¹, with 61% of its kinetic energy on O (15% on O8) and 39% on Sr (13% on Sr1 and 11% on Sr2); and the lowest mode of the waves that double the cell, at q = (1/2, 1/2, 0), is 21 cm⁻¹, with 56% of its kinetic energy on O (11% on O8) and 44% on Sr (16% on Sr3 and 12% on Sr4). Under 40 cm⁻¹ the fit can be off by tens of cm⁻¹, and can hide a weak instability. A mode can be low because its atoms are heavy, so these shares needn't show which atom is held most loosely.", "At 300 K its phonons are strongly damped. Heat then also shifts their frequencies, which is left out, and can change the value by a third or more.", "A separate calculation of its harmonic spectrum, by frozen waves, found no imaginary mode at its own wavevectors.", "The remaining notes are on the crystal's structure and ground state.", "The crystal's relaxation moved far from the starting structure.", "The crystal's structure is within 0.1 Å of space group C2.", "Another structure of this formula, one built by analogy with a form of Sr₄Fe₄O₁₁, in space group Cmmm, lies 8 meV per atom below the crystal.", "The ground state leaves out spin–orbit coupling, which is strong on Ru, and can change or remove the moments, and with them the order and any gap."]}, "run_times": {"this_property": ["Drawing of randomly displaced supercells: 6 s on 4 vCPUs (AMD EPYC).", "r²SCAN single point, 300 runs (spin-polarised): from 40 s (57 atoms, 30 k-points) to 8.7 min (95 atoms, 48 k-points) on 16 vCPUs, summing to 14 h.", "phono3py and FourPhonon, phonon Boltzmann transport with three-phonon scattering and randomly sampled four-phonon processes, after a fit of force constants to given forces (19 atoms, 405 three-phonon q-points): 49 min on 32 vCPUs (AMD EPYC).", "Together these used 244 vCPU-hours."]}}